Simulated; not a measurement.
{"material": "amorphous Al₅₁P₂₉Li₂₀ oxide", "family": "silicate glasses and oxynitrides", "design": {"base": "Al", "second": "P", "second_percent": 29, "third": "Li", "third_percent": 20, "fourth": null, "fourth_percent": 0, "nitrogen": 0}, "nominal_atomic_percent": {"Al": 19.69, "Li": 7.72, "O": 61.39, "P": 11.2}, "method": "One cell of this glass, which learned potentials quenched from the melt and DFT then relaxed. One cell's values scatter about the glass's. Springs kept the hot anions from pairing. So fast a quench leaves more disorder than a real glass has, and the composition may really crystallise or unmix. VASP then calculated the cells in r²SCAN+rVV10 at one k-point, without spin. A cell counts as relaxed if no force is over 0.15 eV/Å. A learned potential proposes how the ions follow a strain or a field, and directions in which it slides are pinned. That can leave one cell's modulus a fifth too high. The moduli are Voigt's averages, an upper bound. Neighbours are counted within 1.32 times the cation's usual distance to its three nearest anions, and their means are over the cations. The mean bond length averages each kind of bond's median. The formation energy is from the elements' crystals and molecules, whose runs had their own cutoff and k-meshes, with no correction. The electrons' responses are plain r²SCAN's. The spectrum is of independent electrons on a finer mesh, with the empty bands raised by HSE06's shift. Tauc's line is fitted where α is 30,000 to 200,000 per cm, and no gap is given where it ends well below the cells' lowest transitions. The index is at 633 nm, from ε∞ in a finite field, with that spectrum's dispersion.", "check_against_measurements": {"summary": "Against measurements on dense films and bulk glasses of oxides and oxynitrides, this method's mean error, and its root-mean-square error in a change, were: density 1% low and 5% (45 cases); Young's modulus 18% low and 21% (29 cases); index 1% high and 3% (34 cases); dielectric constant κ 3% low and 37% (76 cases); Tauc gap 13% low and 23% (31 cases, and 1 with no value). Over amorphous materials of all sorts, they were 1% high and 2% for 50 bond lengths, and 1% high and 13% for 53 coordination numbers. No formation energy or thermal conductivity was compared.", "properties": {"density": {"bar": "met", "least_change_taken_as_resolved": "12%"}, "Young's modulus": {"bar": "missed, with an error in a change of 21% (23% among films), against a bar of 11% and 64% for predicting no change", "least_change_taken_as_resolved": "26%"}, "refractive index": {"bar": "missed, with an error in a change of 4.1% among films, against a bar of 3.5% and 19% for predicting no change", "least_change_taken_as_resolved": "7%"}, "dielectric constant κ": {"bar": "missed, with an error in a change of 37% (45% among films), against a bar of 15% and 90% for predicting no change", "least_change_taken_as_resolved": "45%"}, "Tauc gap": {"bar": "missed, with an error in a change of 23%, against a bar of 9% and 39% for predicting no change", "least_change_taken_as_resolved": "26%"}, "mean bond length": {"bar": "missed, with an error in a change of 2.7% among films, against a bar of 2% and 22% for predicting no change", "least_change_taken_as_resolved": "4%"}, "mean coordination number": {"bar": "missed, with an error in a change of 13% (15% among films), against a bar of 10% and 69% for predicting no change", "least_change_taken_as_resolved": "17%"}}}, "atoms_in_the_cell": {"Al": 20, "Li": 7, "O": 61, "P": 11}, "density_g_per_cm3": 2.515, "youngs_modulus_gpa": 71.172, "mean_coordination": 4.158, "mean_bond_length_angstrom": 1.756, "formation_energy_ev_per_atom": -2.859, "static_dielectric_constant": 5.575, "refractive_index": 1.533, "tauc_gap_ev": 6.3, "bulk_modulus_gpa": 47.989, "shear_modulus_gpa": 28.405, "electronic_dielectric_constant": 2.323, "hse06_gap_between_levels_at_gamma_ev": 6.08, "failures": [], "structure_from_the_learned_potential": {"cubic_cell_side_angstrom": 10.73, "positions_angstrom": {"Al": [[5.992, 4.903, 9.261], [10.633, 6.291, 3.974], [8.19, 8.398, 7.602], [9.358, 4.787, 9.193], [1.267, 1.229, 0.037], [3.847, 2.502, 9.727], [2.42, 1.699, 3.071], [5.007, 3.186, 3.726], [3.623, 5.685, 10.01], [8.647, 5.805, 6.351], [1.478, 6.326, 1.427], [8.839, 7.464, 10.594], [2.311, 1.929, 7.482], [10.28, 8.965, 5.307], [6.147, 6.705, 1.053], [0.133, 7.332, 7.942], [9.257, 5.231, 1.294], [7.759, 7.783, 4.716], [4.28, 8.172, 5.221], [5.374, 1.399, 8.102]], "Li": [[7.792, 1.744, 5.822], [7.948, 0.091, 3.842], [1.898, 8.653, 3.166], [5.014, 8.319, 9.836], [3.757, 4.245, 6.938], [6.429, 0.97, 0.368], [5.134, 0.302, 3.78]], "O": [[0.61, 10.292, 5.654], [9.888, 6.018, 10.427], [6.485, 0.507, 5.236], [1.166, 10.196, 10.658], [8.289, 2.157, 4.123], [0.483, 8.132, 9.445], [5.152, 10.602, 7.278], [7.65, 4.836, 9.201], [0.782, 5.055, 4.905], [7.471, 9.913, 7.175], [5.4, 6.343, 10.189], [8.956, 1.426, 7.096], [7.882, 6.481, 1.068], [2.075, 3.463, 6.389], [5.617, 4.778, 7.499], [5.01, 5.971, 2.134], [8.489, 1.953, 1.74], [8.996, 6.353, 4.675], [5.714, 8.441, 1.099], [7.54, 7.188, 6.452], [7.825, 1.79, 10.114], [9.297, 3.745, 0.208], [7.967, 8.024, 9.247], [4.559, 9.013, 3.332], [9.882, 8.417, 6.986], [3.238, 5.533, 8.225], [10.688, 5.852, 2.24], [2.117, 1.781, 1.404], [10.031, 3.345, 8.419], [1.376, 8.065, 1.097], [8.696, 9.241, 4.65], [2.214, 1.937, 9.449], [6.509, 10.357, 2.509], [0.637, 1.451, 7.569], [9.812, 5.889, 7.715], [2.727, 0.777, 6.126], [2.29, 5.416, 0.275], [8.624, 4.275, 2.699], [7.774, 4.292, 6.229], [3.312, 7.63, 9.301], [10.393, 3.124, 5.941], [1.337, 2.749, 4.072], [4.396, 6.557, 4.515], [1.72, 7.237, 7.255], [10.259, 1.483, 0.038], [2.044, 0.075, 3.728], [4.163, 7.532, 6.928], [6.563, 2.451, 7.312], [4.563, 4.07, 10.026], [6.793, 7.869, 3.215], [4.103, 1.773, 3.51], [6.436, 3.111, 2.682], [3.751, 4.4, 3.467], [2.828, 9.141, 5.309], [5.523, 3.613, 5.358], [5.101, 1.277, 9.824], [9.79, 8.806, 0.579], [5.875, 8.884, 5.554], [0.463, 7.895, 4.257], [3.975, 2.46, 7.85], [2.617, 6.548, 2.808]], "P": [[0.521, 8.843, 0.07], [10.123, 2.273, 7.337], [5.893, 8.974, 2.566], [7.957, 2.926, 2.899], [3.101, 7.051, 7.888], [1.015, 3.597, 5.284], [3.939, 5.891, 3.224], [6.382, 3.801, 6.607], [6.262, 10.182, 6.294], [8.962, 2.22, 0.223], [2.061, 10.467, 5.242]]}}, "structure_relaxed_by_dft": {"cubic_cell_side_angstrom": 10.795, "positions_angstrom": {"Al": [[6.004, 4.953, 9.338], [10.737, 6.298, 3.984], [8.236, 8.435, 7.603], [9.372, 4.801, 9.232], [1.316, 1.208, 0.122], [3.868, 2.517, 9.809], [2.48, 1.679, 3.139], [4.983, 3.255, 3.829], [3.616, 5.724, 10.065], [8.701, 5.835, 6.366], [1.468, 6.381, 1.418], [8.846, 7.484, 10.626], [2.319, 1.93, 7.543], [10.372, 8.985, 5.335], [6.164, 6.723, 1.081], [0.101, 7.363, 7.997], [9.316, 5.261, 1.268], [7.89, 7.782, 4.692], [4.306, 8.221, 5.274], [5.424, 1.476, 8.149]], "Li": [[7.845, 1.832, 5.759], [8.014, 0.059, 3.874], [1.964, 8.668, 3.227], [4.988, 8.353, 9.967], [3.771, 4.27, 6.978], [6.677, 1.051, 0.212], [5.21, 0.32, 3.826]], "O": [[0.629, 10.311, 5.715], [9.91, 6.048, 10.462], [6.56, 0.516, 5.284], [1.053, 10.262, 10.711], [8.354, 2.12, 3.992], [0.449, 8.188, 9.487], [5.252, 10.734, 7.359], [7.66, 4.818, 9.282], [0.851, 5.061, 4.879], [7.545, 9.957, 7.184], [5.409, 6.381, 10.28], [9.019, 1.494, 7.032], [7.908, 6.499, 1.058], [2.107, 3.459, 6.403], [5.647, 4.857, 7.576], [5.006, 6.023, 2.163], [8.173, 2.07, 1.549], [9.098, 6.345, 4.688], [5.758, 8.462, 1.162], [7.609, 7.238, 6.423], [8.201, 1.652, 9.98], [9.354, 3.773, 0.156], [8.021, 8.027, 9.244], [4.593, 9.036, 3.382], [9.938, 8.437, 7.004], [3.229, 5.55, 8.275], [10.743, 5.89, 2.232], [2.28, 1.694, 1.447], [10.059, 3.392, 8.415], [1.342, 8.115, 1.066], [8.802, 9.25, 4.635], [2.236, 1.895, 9.549], [6.579, 10.35, 2.6], [0.626, 1.522, 7.613], [9.826, 5.924, 7.757], [2.728, 0.739, 6.231], [2.283, 5.46, 0.273], [8.697, 4.266, 2.64], [7.764, 4.365, 6.23], [3.314, 7.64, 9.349], [10.486, 3.184, 5.947], [1.371, 2.74, 4.095], [4.361, 6.615, 4.535], [1.695, 7.252, 7.334], [10.419, 1.6, 0.445], [2.078, 0.079, 3.818], [4.133, 7.542, 6.963], [6.592, 2.529, 7.348], [4.561, 4.113, 10.076], [6.815, 7.866, 3.288], [4.143, 1.8, 3.633], [6.428, 3.284, 2.827], [3.735, 4.455, 3.496], [2.849, 9.187, 5.366], [5.478, 3.7, 5.456], [5.226, 1.395, 9.887], [9.803, 8.81, 0.563], [5.849, 8.989, 5.649], [0.489, 7.907, 4.29], [3.975, 2.483, 7.928], [2.612, 6.597, 2.794]], "P": [[0.465, 8.884, 0.052], [10.179, 2.327, 7.332], [5.935, 8.987, 2.633], [7.931, 2.975, 2.855], [3.087, 7.064, 7.934], [1.059, 3.612, 5.292], [3.928, 5.943, 3.242], [6.387, 3.882, 6.666], [6.317, 10.267, 6.35], [9.079, 2.241, 0.214], [2.08, 10.507, 5.32]]}}, "run_times": ["melt and quench on the learned potential PET-MAD-S 1.6 (with VASP's single points, to correct its pressure), 6 runs (98 to 99 atoms): 5,327 to 9,045 s each on 4 vCPUs (AMD EPYC).", "r²SCAN+rVV10 relaxation in VASP, 6 runs (98 to 99 atoms): 222 to 443 s each on 16 vCPUs (AMD EPYC, Intel Xeon).", "r²SCAN response to a field in VASP, 4 runs (98 to 99 atoms): 805 to 1,517 s each on 16 vCPUs (AMD EPYC, Intel Xeon).", "r²SCAN+rVV10 force constants in VASP, 4 runs (98 to 99 atoms): 491 to 682 s each on 16 vCPUs (AMD EPYC, Intel Xeon).", "r²SCAN+rVV10 elastic constants in VASP, 6 runs (98 to 99 atoms): 742 to 1,218 s each on 16 vCPUs (AMD EPYC, Intel Xeon).", "HSE06 levels in VASP, 4 runs (98 to 99 atoms): 117 to 228 s each on 16 vCPUs (AMD EPYC).", "r²SCAN optical spectrum in VASP, 4 runs (98 to 99 atoms): 509 to 971 s each on 16 vCPUs (AMD EPYC)."]}